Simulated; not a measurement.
{"formula": "Fe3Pt", "space_group": "Pm-3m", "property": "relaxed structure and ground state", "method": {"name": "revPBE+D3", "program": "dft", "in_general": "The crystal is relaxed with density functional theory in a plane-wave PAW code, using revPBE+D3, with spin. That is revPBE, a GGA functional, with the D3(BJ) correction for dispersion forces. DFT starts from a learned potential's guess (PET-MAD or PET-OMat) where that lies near the starting structure, and from the starting structure too where the guess goes far. A few collinear magnetic orders are tried wherever a moment survives, and the relaxation keeps the starting symmetry unless such an order lowers it. All this is at 0 K, for perfectly ordered crystals, without zero-point energy, spin–orbit coupling or a Hubbard U."}, "structure": {"cell": {"a": 3.689}, "sites": [["Fe", "3c", 0, 0.5, 0.5], ["Pt", "1a", 0, 0, 0]], "relaxed_in": "revPBE+D3", "starting_structure": "a measured one from the Crystallography Open Database", "before_relaxation": {"space_group": "Pm-3m", "cell": {"a": 3.73}, "sites": [["Fe", "3c", 0, 0.5, 0.5], ["Pt", "1a", 0, 0, 0]]}}, "values": {"volume_Å3_per_atom": 12.55, "density_g_per_cm3": 12.0, "formation_energy_eV_per_atom": -0.04, "band_gap_eV": 0.0, "magnetic_order": "ferromagnetic", "net_spin_moment_μB_per_formula_unit": 8.29, "largest_atomic_spin_moment_μB": 2.69}, "measured": ["Measured at an unlisted temperature: a = 3.730 Å (Buschow et al., Journal of Magnetism and Magnetic Materials 38, 1, 1983; COD 1523353). The relaxed volume is 3.3% smaller."], "notes_on_the_results": {"notes": ["Relaxed Fe₃Pt: space group Pm-3m, 4 atoms in the primitive cell, 12.55 Å³ per atom, 12.00 g/cm³", "Neighbours: Fe has 8 Fe at 2.61 Å and 4 Pt at 2.61 Å [cuboctahedron]. Pt has 12 Fe at 2.61 Å [cuboctahedron]. The shortest Pt–Pt distance is 3.69 Å.", "Formation energy: −0.040 eV per atom, from ferromagnetic bcc Fe (space group Im-3m) and fcc Pt (space group Fm-3m).", "Magnetism: ferromagnetic, with a net moment of 8.29 μB per formula unit (μ₀M = 1.926 T). The moments within atomic spheres, whose radii are about 0.4 of each atom's shortest bond and so grow with it, are Fe 2.69, Pt 0.39 μB.", "This is the lowest state found from nine collinear starts. On the structure relaxed from parallel spins, rougher runs with fewer k-points give the states these energies in meV per Fe, by the share of Fe–Fe pairs that are opposed: parallel, 0; 1/3 at 2.60 Å and 1/3 at 3.68 Å, +27; 2/3 at 2.60 Å and 1/3 at 3.68 Å, +51; 1/4 at 2.60 Å and half at 3.68 Å, +55. With each relaxed and with the full k-points, the best other state lies 21 meV per Fe higher. The list leaves out further states, from +60 up.", "Band gap (revPBE+D3): none, so it is a metal. The density of states at the Fermi level, averaged over about 0.1 eV, is 1.09 per eV per atom. Its spin polarisation is 51%, in favour of the minority spin."]}, "run_times": {"this_calculation": ["revPBE+D3 single point, 12 runs: from 6 s (4 atoms, 256 k-points, spin-polarised) to 66 s (8 atoms, 968 k-points, spin-polarised) on 4 vCPUs (Intel Xeon), summing to 3.3 min.", "revPBE+D3 single point (8 atoms, 2,744 k-points, spin-polarised): 8 s on 16 vCPUs (AMD EPYC).", "revPBE+D3 relaxation, 5 runs (spin-polarised): from 10 s (4 atoms, 686 k-points, 5 steps) to 57 s (8 atoms, 384 k-points, 6 steps) on 4 vCPUs (Intel Xeon), summing to 2.6 min.", "revPBE+D3 relaxation (4 atoms, 5,488 k-points, spin-polarised, 5 steps): 10 s on 16 vCPUs (Intel Xeon).", "revPBE+D3 single point (4 atoms, 686 k-points, spin-polarised, light settings): 7 s on 4 vCPUs (Intel Xeon).", "revPBE+D3 single point with band energies (4 atoms, 5,488 k-points, bands at 176 k-points, spin-polarised): 26 s on 4 vCPUs (Intel Xeon).", "s-dftd3, D3 dispersion energies at several volumes (4 atoms): 2 s on 4 vCPUs (AMD EPYC).", "Together these used 31 vCPU-minutes."]}}